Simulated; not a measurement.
{"film": "amorphous In–Ga–Zn oxide (In:Ga:Zn = 5:1:3)", "defect": "one H in an oxygen vacancy", "method": "Plane-wave PAW DFT in VASP 6.6.1, with the potentials In_d, Ga_d_GW, Zn, O and H, at 450 eV, in a periodic amorphous cell of about 72 metal atoms, made self-consistent at the one k-point (¼, ¼, ¼). Each run begins with a rough one in PBEsol, which in a charged cell gives a BRMIX warning, as it starts from neutral atoms. Every run is a single point at a structure that r²SCAN relaxed in our DFT code, in a cell that a learned potential had quenched. A defect's structure is a minimum from a search about one site. It needn't be the lowest there, nor its charge the stable one. The cell has one defect for about 100 O, and a uniform background cancels any charge. Its O are matched to the perfect film's by the least movement, which also names any vacant site, and a distance from the defect is from the nearest of that site and its H. r²SCAN and LAK are meta-GGAs, and HSE06 is a screened hybrid. A shift is a core electron's binding energy, as XPS sees it, less its element's mean in the perfect cell. An initial-state shift has no hole, and is that of the depth of r²SCAN's 1s level, for the metals too. A shift with the hole comes from the cost in total energy of taking an electron from one atom's O 1s, In 3d, Ga 2p or Zn 2p shell and out of the cell, while the valence electrons relax, without spin, and the atoms and the other core electrons are held. That cost less the 1s level's depth is set against its mean over eight O, or two atoms of that metal, drawn at random from the perfect cell, and the difference is added to the initial-state shift. A defect's cell is aligned with the perfect one on the levels of the half of the atoms that lie furthest from the defect. The atoms described are any hydroxyl's O, the nearest metal to any H on metal and, where electrons are trapped, the nearby metal or pair of metals whose spheres gain most s electrons in r²SCAN. Beside an H, those must also match the metals that hold the electrons in our DFT code. If that leaves no O or no metal, the most changed one is added, which is that within 4 Å whose 1s level the defect moves most, up or down. In, Ga and Zn count as bonded to O within 2.65, 2.35 and 2.5 Å, and to H within 2.45, 2.2 and 2.25, and H to O within 1.3.", "film's_making": "The film is modelled by 6 cubic, periodic and stoichiometric cells of 168 atoms, with no surface and no hydrogen of their own. A learned potential cooled each from a melt, at 10 K/ps from 1,900 to 700 K, at no pressure. 2 more of this film's cells were dropped for beginning to crystallise. r²SCAN relaxed the cells to zero pressure, though a cube keeps a shear stress of about 1 GPa, and aged them: it put a vacancy (neutral, and +2) or a proton at each O, or a hydride beside each metal atom, relaxed, undid that and relaxed again, and kept any form that was over 0.04 eV lower with no O–O or metal–metal bond. A wider search can still find lower ones. A sputtered or ALD film isn't made so, and its structure may differ.", "known_errors": "An initial-state shift can have the wrong sign beside a defect: in our first 450 or so defects, r²SCAN's hole added 0.4 to 1.0 eV at a hydroxyl, and took 0.3 to 1.0 eV from a metal with trapped electrons, 0.2 ± 0.1 from a hydride's metal and 0.1 ± 0.2 from an O beside a vacancy. Beside a charged defect that was alone, with no free carriers, the shifts would be roughly 0.2 eV higher for each positive charge and lower for each negative one, which can be 100% of them, and that isn't added. The few drawn atoms leave the zero of the shifts with a hole unsure by about 0.04 eV, or 8% of a shift of 0.5 eV. In five defects' cells, a cutoff of 600 eV or four k-points moved r²SCAN's shifts by at most 0.01 eV, or 2% of their mean size. Between gases, such shifts were within about 5% of those of PySCF with all electrons, though each metal had only two or three gases. No larger cell was tried, and no second code has repeated a film.", "lab_check": "Against hydroxyls' measured O 1s shifts in eight crystalline hydroxides and oxyhydroxides, r²SCAN's were 14% (0.16 eV) off on average, mostly too small, which passes our bar of 25%. LAK's and HSE06's were 12% off. In amorphous InGaZnO₄, ZnGa₂O₄ and ZnAl₂O₄, seven separations of O 1s from a metal's line, less the same in that metal's own oxide, were 92% (0.23 eV) off in r²SCAN, which misses that bar, though the sources themselves scatter by 0.1 to 0.3 eV. The shifts of metal–metal bonds in GaSe and InSe had the right sign and were 33% too small, but are too few for a test. No shift at a vacancy or a hydride was checked.", "series": "XPS shifts: single H atoms in oxygen vacancies in amorphous In–Ga–Zn oxide (In:Ga:Zn = 5:1:3)", "cell": {"name": "cell 3, site 114", "atoms_with_no_defect": "In40 Ga8 Zn24 O96", "side_Å": 12.96, "film's_density_g/cm³": 6.31}, "charge": "+1", "hydrogen_is": "H on metal", "metals_about_the_vacant_site_in_the_perfect_film": "In3Zn", "atoms_within_4_Å_of_the_defect_or_described_below,_by_their_numbers_in_this_cell,_xyz_in_Å": "the vacant site: -0.68 -0.36 -0.37; H 167: 0.00 0.00 0.00; O 123: -2.19 -0.77 -0.98; In 18: 1.28 -1.33 -0.26; In 30: -0.88 1.63 -0.65; Zn 57: -1.79 -2.17 0.20; In 16: -1.44 -0.75 -2.88; O 93: 0.37 -1.72 -2.54; O 155: 0.89 2.62 -0.18; O 81: -0.07 -3.05 0.15; O 73: 2.30 0.27 -1.64; O 126: -0.90 1.73 2.13; O 97: -0.79 1.21 -2.84; O 82: 1.89 -1.67 1.77; O 109: -2.94 1.83 -0.09; In 37: 0.95 2.67 1.95; O 79: -1.93 -2.31 2.23; In 27: -4.12 0.05 -0.95; O 137: 2.52 1.37 2.28; In 3: -2.99 1.31 1.95; In 12: 2.19 2.39 -1.81; O 120: -4.20 -0.36 1.28; Zn 48: 2.01 -0.78 -3.25; O 164: -3.51 0.80 -2.85; O 89: 3.36 -1.97 -0.61; O 108: -3.57 -3.05 0.02", "atoms": [{"line": "O 1s of atom 108", "is": "the most changed O within 4 Å", "neighbours_(and_how_many_O_each_metal_has)": "Ga at 1.86 Å (4 O), Zn at 1.99 Å (4 O), In at 2.20 Å (6 O), In at 2.22 Å (5 O)", "from_the_defect_Å": 3.96, "in_the_perfect_film": "Ga at 1.89 Å (5 O), Zn at 2.06 Å (5 O), In at 2.10 Å (6 O), In at 2.12 Å (5 O)", "moved_from_there_Å": 0.21, "initial-state_shift_in_r²SCAN_eV": 0.48, "of_which_the_change_from_the_perfect_film_eV": 0.53, "shift_with_the_hole_eV": {"r²SCAN": 0.58, "LAK": 0.57, "HSE06": 0.6}}, {"line": "In 3d of atom 18", "is": "the nearest metal to an H on metal", "neighbours": "O at 2.15, 2.21, 2.22, 2.34 and 2.48 Å; H at 1.86 Å; nearest metal Zn at 3.12 Å", "from_the_defect_Å": 1.86, "in_the_perfect_film": "O at 2.12, 2.15, 2.22, 2.27, 2.31 and 2.44 Å; nearest metal Zn at 3.11 Å", "moved_from_there_Å": 0.11, "initial-state_shift_in_r²SCAN_eV": 0.62, "of_which_the_change_from_the_perfect_film_eV": 0.28, "shift_with_the_hole_eV": {"r²SCAN": 0.32, "LAK": 0.37, "HSE06": 0.34}}], "other_atoms_within_4_Å": {"columns": "the atom (and its neighbours), its distance from the defect in Å, its initial-state shift in r²SCAN, and the change in that from the perfect film, in eV", "rows": ["O 123 (In2Zn, was In2GaZn) 1.68 0.13 0.16", "In 30 (4 O and 1 H, was 5 O) 1.96 0.61 0.45", "Zn 57 (4 O, was 5 O) 2.19 0.21 0.32", "In 16 (5 O) 2.66 0.39 0.17", "O 93 (In3Zn) 2.77 0.19 0.14", "O 155 (In3) 2.77 -0.13 -0.09", "O 81 (In3Zn) 2.80 0.32 0.24", "O 73 (In3Zn) 2.83 0.13 -0.04", "O 126 (In2Ga) 2.89 -0.19 -0.03", "O 97 (In4) 2.93 0.17 0.04", "O 82 (In3) 3.08 -0.27 -0.01", "O 109 (In4) 3.16 0.28 0.03", "In 37 (5 O) 3.44 -0.37 -0.04", "O 79 (In2Zn2) 3.48 0.48 0.23", "In 27 (6 O) 3.51 -0.05 -0.02", "O 137 (In3) 3.67 -0.07 -0.02", "In 3 (5 O) 3.67 -0.26 -0.07", "In 12 (6 O) 3.71 -0.14 -0.04", "O 120 (In4) 3.89 0.54 0.03", "Zn 48 (4 O) 3.90 0.19 -0.01", "O 164 (In4, was In3) 3.93 0.16 0.17", "O 89 (In3Zn) 3.94 0.28 0.01"]}, "initial-state_shifts_in_r²SCAN_of_the_cell's_95_O": {"mean_change_from_the_perfect_film_of_the_15_within_4_Å_eV": 0.09, "greatest_eV": {"here": 1.06, "at_the_same_sites_in_the_perfect_film": 0.79}, "number_over_+0.8_eV": {"here": 1, "at_the_same_sites_in_the_perfect_film": 0}}, "rough_addition_to_the_shifts_beside_the_defect_if_it_were_alone,_with_no_background_or_free_carriers,_as_a_point_charge_in_the_film's_calculated_static_permittivity_eV": 0.18, "mean_seconds_for_one_hole_on_16_vCPUs,_with_the_last_two_starting_from_r²SCAN's_orbitals": {"the start in PBEsol": 242, "r²SCAN": 409, "LAK": 576, "HSE06": 2710}, "run_times": ["r²SCAN ground state, with core levels and field gradients, in VASP, 2 runs (168 atoms): 543 to 574 s each on 16 vCPUs (Intel Xeon).", "single points with a core hole in r²SCAN, then LAK, then HSE06, in VASP, 2 runs (168 atoms): 3,746 to 4,129 s each on 16 vCPUs (AMD EPYC, Intel Xeon).", "LAK ground state, with core levels and field gradients, in VASP (168 atoms): 1,300 s on 16 vCPUs (AMD EPYC).", "HSE06 ground state, with core levels and field gradients, in VASP (168 atoms): 3,498 s on 16 vCPUs (AMD EPYC)."]}